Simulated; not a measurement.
{"molecule": "SiCl2(PH3)", "what": "The cross section and rate for the ionisation of dichloro(phosphine)silicon by electrons, with its polarisability, in the gas", "formula": "H3Cl2PSi", "ligands": {"PH3": "phosphine"}, "about": "Each species is calculated as one molecule in vacuum, in its lowest form found. Molecules are chosen to fill series, and some have never been made.", "series": ["The ions of MCl2(PH3), in the gas", "The ions of SiCl2L (L neutral), in the gas"], "method": {"structure": "The lowest form found of the neutral, a singlet, from starts that the learned potential OrbMol-v2 proposed. It was relaxed in ωB97X-D3(BJ), in PySCF.", "cross_section": "The binary-encounter-Bethe (BEB) model of Kim and Rudd (Phys. Rev. A 50, 3954), a formula with no fitted constant, on the binding and kinetic energies of Hartree–Fock orbitals from PySCF 2.15.1. Those are in def2-TZVP. The level with the largest share (94%) of the orbital that ωB97X-D3(BJ)'s ion lacks is moved to ωB97M-V's vertical ionisation energy, as is any that lies above that, and the others keep Hartree–Fock's energies, which are often too deep. The rates depend strongly on those levels, so they're rougher than the peak. It's the total over all the ions that a collision gives, but leaves out excitation followed by autoionisation. Orbitals of like energies are listed together. Atoms beyond Ne have that basis uncontracted, and SBKJC core potentials, after Huo and Kim (Chem. Phys. Lett. 319, 576). Ionisation from those cores is left out.", "on_G₀W₀'s_levels": "The same sum, on ωB97X-D3(BJ)'s orbitals in that basis, with their binding energies from PySCF's G₀W₀ (density-fitted, by analytic continuation), and with no level moved. Each estimates a band of the photoelectron spectrum, without spin–orbit coupling, though beyond about 20 eV a real band often breaks up into satellites. Levels that DFT puts deeper than 40 eV only keep DFT's energies, and are marked so. A level's make-up is Löwdin's, in the free atoms' orbitals.", "dipole_and_polarisability": "ωB97M-V without its VV10 term, in PySCF, with all electrons in x2c-TZVPPall and diffuse functions. The polarisability is the electronic part alone, from the dipole in small static fields."}, "checks_against_measurements": ["On 13 measured peak cross sections of main-group molecules (etchants, CO2 and halides of Si, Ga, Ge and Sn), BEB on Hartree–Fock's levels is off by a mean of 1.54 Å² (20.6%), and it misses the limits that were set beforehand (20% in values, 50% in their differences, and 85% of those with the right sign). Its mean signed error is -9.8%, and its largest is 3.71 Å². Its differences between related molecules are 38% off, and 10 of the 11 that are clearly not zero have the right sign. On those 13, BEB on G₀W₀'s levels is off by 22.7%, and misses the limits too. On 7 more (alcohols, oxides of nitrogen and C2H2), which are too few to judge, the two are off by 12.5% and 20.6%, or 16.1% and 19.5% with a rough value for SiMe4.", "The rates, and the cross sections away from the peak, aren't checked.", "On 240 measured photoelectron bands up to 20 eV, of 50 small closed-shell molecules with no metal (matched in order), G₀W₀ is off by a mean of 0.24 eV (1.6%) and at most 1.0 eV, which passes the limit of 3% that was set beforehand. On 58 measured first bands of closed shells, many with heavy atoms, G₀W₀ is off by a mean of 0.15 eV (1.3%) and at most 0.5 eV, which passes the limit of 3% that was set beforehand. Radicals' aren't checked.", "On 16 measured polarisabilities (of hydrides, halides, three metallocenes and OsO4), ωB97M-V is off by a mean of 0.31 Å³ (3.6%), which passes the limit of 6% that was set beforehand, as do its trends. It had no case like this one, so this counts as unchecked."], "vertical_ionisation_energy_eV": {"ωB97M-V": 8.63, "PBE0-D3(BJ)": 8.45, "r²SCAN-D4": 8.33, "B2GP-PLYP-D3(BJ)": 8.51, "CCSD(T)": 8.63}, "Hartree–Fock_orbitals_[binding_eV,kinetic_eV,electrons]": [[8.7, 16.1, 2, "moved to the ionisation energy"], [11.6, 23.3, 4], [12.3, 22.9, 2], [13.1, 20.2, 2], [14.0, 22.0, 2], [14.1, 17.9, 2], [16.4, 16.6, 4], [18.1, 14.4, 2], [25.3, 10.3, 2], [28.8, 14.7, 2], [29.6, 12.8, 2]], "BEB_cross_section_Å²": {"10 eV": 0.381, "12 eV": 0.99, "15 eV": 2.83, "20 eV": 6.34, "30 eV": 10.9, "50 eV": 14.1, "70 eV": 14.3, "100 eV": 13.4, "200 eV": 10.1, "500 eV": 5.66, "1000 eV": 3.36}, "its_peak": {"eV": 64, "Å²": 14.4}, "BEB_rate_coefficient_for_Maxwellian_electrons_m³_per_s": {"kT = 2 eV": {"value": 5.8e-16, "with_the_methods'_highest_and_lowest_ionisation_energies": [5.8e-16, 6.8e-16]}, "kT = 3 eV": {"value": 4e-15, "with_the_methods'_highest_and_lowest_ionisation_energies": [4e-15, 4.4e-15]}, "kT = 5 eV": {"value": 2.4e-14, "with_the_methods'_highest_and_lowest_ionisation_energies": [2.4e-14, 2.5e-14]}, "kT = 10 eV": {"value": 1.1e-13, "with_the_methods'_highest_and_lowest_ionisation_energies": [1.1e-13, 1.2e-13]}}, "on_G₀W₀'s_levels": {"G₀W₀_levels_[binding_eV,kinetic_eV,electrons,make-up]": [[8.7, 17.2, 2, "31% Si 3s, 30% Si 3p"], [11.0, 23.6, 4, "86% Cl 3p"], [11.5, 23.0, 2, "97% Cl 3p"], [12.3, 19.9, 2, "83% Cl 3p"], [13.1, 22.0, 2, "81% Cl 3p"], [13.2, 17.5, 2, "47% Cl 3p, 26% P 3p"], [15.5, 16.6, 4, "47% H 1s, 46% P 3p"], [16.5, 14.2, 2, "34% Cl 3p, 33% Si 3s"], [22.6, 10.4, 2, "56% P 3s, 34% H 1s"], [24.2, 14.9, 2, "89% Cl 3s"], [25.0, 12.5, 2, "77% Cl 3s"]], "BEB_cross_section_Å²": {"10 eV": 0.345, "12 eV": 1.16, "15 eV": 3.45, "20 eV": 7.44, "30 eV": 12.4, "50 eV": 15.7, "70 eV": 15.9, "100 eV": 14.8, "200 eV": 11.0, "500 eV": 6.13, "1000 eV": 3.63}, "its_peak": {"eV": 61, "Å²": 16.0}, "BEB_rate_coefficient_for_Maxwellian_electrons_m³_per_s": {"kT = 2 eV": 6.5e-16, "kT = 3 eV": 4.7e-15, "kT = 5 eV": 2.7e-14, "kT = 10 eV": 1.3e-13}, "agreement": "Its first level, at 8.70 eV, is 1% above ωB97M-V's vertical ionisation energy. Its peak is 11% above that on Hartree–Fock's levels, and its rate at kT = 3 eV is 16% above theirs."}, "in_ωB97M-V": {"dipole_moment_D": 4.49, "mean_polarisability_Å³": 13.6}, "atoms_in_ωB97X-D3(BJ)_Å": "Si 0.000 0.000 0.000; Cl 2.027 -0.641 -0.257; Cl -0.438 0.669 -1.987; P -0.605 -2.199 -0.804; H -0.326 -3.309 0.011; H 0.040 -2.555 -1.996; H -1.951 -2.444 -1.127", "run_times": ["ωB97X-D3(BJ) relaxations of a neutral species, with its vibrations, and its single points in four functionals and with spin–orbit coupling, and its ions at that structure, its Hartree–Fock orbitals and its dipole in small fields, in PySCF (7 atoms): 223 s on 4 vCPUs (AMD EPYC).", "ωB97X-D3(BJ) single points of a neutral and its cation, with the neutral's Hartree–Fock orbitals and G0W0 levels, in PySCF (7 atoms): 30 s on 4 vCPUs (AMD EPYC)."]}